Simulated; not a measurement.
{"formula": "HfMnRh2", "space_group": "Fm-3m", "property": "plasma frequency and Fermi velocity", "method": {"name": "r²SCAN", "program": "The DFT code and BoltzTraP2 26.3.1", "known_error": "In our tests on 28 metals, its plasma frequencies missed the measured ones by 13% in the median and were mostly too high, most of all in the magnets Fe and FeSn, at 1.7 and 2.6 times the measured."}, "notes": ["BoltzTraP2 interpolated the bands from 680 irreducible k-points. The sums over the Fermi surface are at 300 K, without spin–orbit coupling. The plasma frequency is Drude's, unscreened. All electrons are taken to have one mean free path λ, which isn't calculated. Correlations that make electrons heavier are left out.", "These are the figures of the magnetic order that is given, and can change much with that order.", "The remaining notes are on the crystal's structure and ground state.", "r²SCAN can give a metal moments that are too large, or that the real one lacks, and can choose the wrong order."], "structure": {"cell": {"a": 6.301}, "sites": [["Hf", "4a", 0, 0, 0], ["Mn", "4b", 0.5, 0.5, 0.5], ["Rh", "8c", 0.25, 0.25, 0.25]], "relaxed_in": "r²SCAN", "starting_structure": "a calculated one from the Open Quantum Materials Database"}, "values": {"plasma_frequency_eV": 3.51, "rms_fermi_velocity_1e5_m_per_s": 5.27, "resistivity_times_mean_free_path_1e-16_ohm_m2": 23.4, "spin_polarisation_of_current_percent": 40}, "ground_state": {"method": "r²SCAN", "program": "dft", "energy_above_hull_meV_per_atom": 0, "magnetic_order": "ferromagnetic"}, "notes_on_the_results": {"notes": ["The mean plasma frequency is 2.93 eV for the majority spin and 1.92 eV for the minority spin, which add in squares. In these sums the two spins have 0.14 and 0.12 states per eV and atom, with root-mean-square velocities of 6.05 and 4.22 × 10⁵ m/s. With one relaxation time, the current's spin polarisation is 40%, in favour of the majority spin.", "The remaining notes are on the crystal's structure and ground state.", "Spin–orbit coupling takes the ground state's density of states at the Fermi level from 0.26 to 0.19 per eV per atom."]}, "run_times": {"this_property": ["r²SCAN single point with band energies, 3 runs (4 atoms, 15×15×15 k-mesh, spin-polarised): from 16 s (bands at 56 k-points) to 21 s (bands at 286 k-points) on 4 vCPUs (AMD EPYC), summing to 58 s.", "r²SCAN single point with band energies, 4 runs (4 atoms, 15×15×15 k-mesh, spin-polarised): from 11 s to 13 s (both of those: bands at 320 k-points) on 16 vCPUs (AMD EPYC), summing to 50 s.", "BoltzTraP2, band interpolation and Boltzmann transport, 4 runs (4 atoms, 7 bands): from 13 s (120 irreducible k-points) to 20 s (680 irreducible k-points) on 4 vCPUs (AMD EPYC), summing to 62 s.", "Together these used 21 vCPU-minutes."]}}